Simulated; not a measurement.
{"material": "amorphous SiO₂/largely crystalline HfO₂ with an oxide layer of 75% Zr and 25% Na", "family": "dipole layers between amorphous silica and largely crystalline hafnia", "design": {"dopant": "Zr", "codopant": "Na", "share": 25}, "added_cations_1e14_per_cm2": {"Na": 1.81, "Zr": 5.44}, "method": "Learned potentials made this structure. NEP89 quenched the two films, and PET-MAD relaxed them, and then, with every mass set to 25 u, melted the middle of the stack at 5000 K, held it at 3200 K for 4.5 ps, cooled it to 1400 K in 9 ps and then to 100 K, and relaxed it. r²SCAN at 500 eV (PAW, Γ point, dipole correction) then relaxed it for up to 12 steps, towards 0.12 eV/Å. Atoms tagged 0 stayed where the potentials put them, and those tagged 2 moved as one body. The undoped stacks' and crystalline oxides' values were calculated beforehand in the DFT code, with the same PAW files. A threshold shift is the vacuum step of a blank, which is the same stack with a layer of HfO₂, less this stack's.", "check_against_measurements": "This method missed its check: for six elements, differences between mean shifts were 0.32 V off, where 0.25 was allowed and predicting no change gives 0.44. That supports a large change's direction, and not its size. The other quantities are unchecked. No measured shift was compared for Na. No measured shift was compared for Zr.", "limits": "There is no silicon channel, gate metal or fixed charge, and the layer was put at the interface by hand. The potentials have no explicit long-range electrostatics. PET-MAD's energies favour large dipoles more than r²SCAN's do, so it probably exaggerates differences between layers. The slab's free faces can set its gap. The melt's height is fixed by an assumed volume for each oxide, which the added thickness mostly repeats.", "note": "This is one small glass. Its step scatters from glass to glass by 0.6 to 1.2 V, depending on the layer, so only the mean of many is a prediction. A state's shares are as the DFT code divides it among the atoms, and another division would give other shares.", "zero_of_the_shifts": "The blank only adds HfO₂ to HfO₂, which should shift nothing, yet its vacuum step lies 0.26 ± 0.05 V from that of the stack with no layer, for an unknown cause. So the zero of these shifts is unsure by about that much, and those from the blank were mostly more negative than the measured ones.", "threshold_shift_of_all_cells_V": {"mean": -0.462, "standard_error": 0.076, "cells": 128, "mean_from_the_stack_with_no_layer": -0.198}, "r2SCAN": {"vacuum_step_hafnia_less_silica_eV": -3.46, "slab_gap_eV": 0.572, "highest_filled_state_shares": {"O": 0.95, "Si": 0.04, "Hf": 0.0, "Zr": 0.0, "Na": 0.01}, "lowest_empty_state_shares": {"O": 0.4, "Si": 0.0, "Hf": 0.6, "Zr": 0.0, "Na": 0.0}, "threshold_shift_V": 1.765, "largest_force_left_eV_per_angstrom": 0.054, "dopants": {"Na": {"effective_coordination_number": 4.5, "oxygen_bond_angstrom": 2.389, "share_of_its_oxygens_on_Si": 0.91, "share_of_its_oxygens_on_Hf": 0.27}, "Zr": {"effective_coordination_number": 4.97, "oxygen_bond_angstrom": 2.054, "share_of_its_oxygens_on_Si": 0.45, "share_of_its_oxygens_on_Hf": 0.41}}, "Si_O_Si_bridges": 41, "oxygens_on_one_Si": 14, "O_O_bonds": 0}, "structure_from_the_learned_potentials": {"cell_angstrom": [10.5, 10.5, 29.0], "elements": "O O O O O Si Si O O O O O O O Si O O Si O O O Si Si Si Si O O Si O O O Si O Si O O O O O O O Si O O O Si O Si O O Si Si O O Si O Si O O Si Si O O O Si O Si O O Si O Si O O O O Hf Hf O Hf Hf O O O O O O O O Hf O O Hf Hf O Hf O Hf Hf O O O Hf O Hf Hf O Hf O Hf O O O O Hf O Hf Hf O Hf O Hf O Hf O O O O O O O O O O O O O O O Hf Hf Hf O O O O O Zr O Zr Na Na O O O O O Zr O Zr O O O Zr Zr", "tags": "000100001100000111100001011101001111100100100110101111101101001110011110211212212211111222212122211111211222112122121222111211122212112221212112111111111111111111111", "positions_angstrom": [[8.595, 2.858, 5.292], [7.49, 2.323, 7.603], [4.572, 2.184, 7.887], [6.916, 4.109, 11.478], [8.938, 7.068, 8.544], [7.246, 3.088, 6.194], [4.482, 1.883, 6.298], [7.182, 4.684, 6.476], [0.968, 4.402, 14.116], [4.923, 0.066, 9.763], [0.291, 10.341, 7.957], [3.583, 8.041, 5.841], [9.866, 8.601, 6.251], [5.073, 6.066, 6.405], [10.054, 2.414, 5.895], [9.479, 4.007, 12.073], [4.412, 0.942, 12.279], [2.868, 1.347, 11.711], [2.132, 10.392, 11.713], [5.875, 2.416, 5.614], [7.478, 7.368, 6.442], [3.532, 6.531, 6.445], [8.811, 2.454, 8.525], [2.703, 8.905, 12.014], [6.568, 6.095, 6.979], [8.701, 3.705, 9.503], [3.112, 1.897, 10.195], [1.655, 2.945, 14.127], [2.935, 6.519, 7.965], [3.618, 4.996, 9.862], [10.207, 0.818, 5.557], [3.209, 9.513, 6.428], [2.054, 2.339, 12.66], [8.024, 9.14, 11.419], [2.071, 7.848, 10.964], [4.354, 3.734, 12.094], [9.045, 1.166, 9.43], [2.65, 5.409, 5.631], [6.499, 6.269, 8.6], [5.704, 2.304, 10.433], [4.184, 0.282, 6.053], [2.167, 3.931, 6.172], [1.095, 5.741, 9.811], [8.343, 9.506, 8.07], [10.048, 2.59, 7.505], [7.717, 6.82, 9.586], [2.363, 8.392, 13.507], [9.527, 10.202, 8.967], [8.366, 5.92, 10.709], [0.786, 3.398, 5.469], [3.847, 5.123, 11.472], [4.484, 8.676, 16.301], [9.354, 9.49, 10.485], [2.414, 5.516, 12.086], [1.3, 6.422, 11.3], [2.064, 4.099, 7.806], [4.568, 1.657, 9.44], [4.899, 7.872, 14.987], [1.741, 9.798, 5.833], [8.408, 4.332, 10.952], [8.673, 8.107, 7.275], [3.147, 9.31, 8.031], [0.06, 6.552, 12.26], [4.35, 8.952, 11.74], [5.221, 10.298, 11.349], [3.262, 2.797, 5.767], [2.335, 5.307, 8.877], [7.177, 8.088, 10.454], [6.8, 10.253, 11.662], [5.818, 3.036, 11.932], [8.375, 8.694, 12.948], [0.245, 10.005, 6.367], [4.029, 2.735, 23.641], [5.878, 0.977, 18.445], [5.311, 3.035, 16.354], [1.588, 2.734, 23.701], [9.521, 1.048, 19.526], [2.737, 4.484, 23.276], [9.237, 7.984, 21.687], [1.459, 10.016, 17.659], [0.149, 6.233, 22.177], [9.278, 9.739, 23.637], [5.134, 6.264, 20.03], [2.688, 9.478, 19.3], [5.272, 10.045, 16.476], [5.239, 9.562, 19.943], [2.798, 1.009, 17.933], [9.277, 2.738, 23.639], [6.836, 2.736, 23.694], [2.736, 0.984, 23.275], [6.517, 0.986, 21.876], [10.2, 6.208, 19.977], [7.983, 4.485, 23.268], [3.768, 4.662, 19.582], [1.588, 9.732, 23.7], [0.151, 2.736, 22.171], [9.24, 0.992, 21.683], [3.71, 4.341, 16.245], [4.09, 0.794, 19.389], [8.95, 3.612, 14.809], [4.919, 6.256, 11.937], [0.085, 9.784, 20.053], [2.736, 7.982, 23.277], [3.01, 3.008, 15.026], [1.144, 5.907, 18.055], [5.399, 6.236, 22.167], [6.513, 4.486, 21.877], [7.984, 7.985, 23.269], [0.455, 9.396, 15.791], [6.401, 2.923, 18.168], [3.989, 0.986, 21.689], [7.717, 8.8, 16.419], [6.837, 6.236, 23.692], [4.03, 9.738, 23.646], [9.475, 8.144, 19.491], [3.988, 7.99, 21.69], [3.882, 7.963, 19.637], [7.986, 0.986, 23.266], [1.265, 0.985, 21.885], [0.152, 9.733, 22.17], [0.444, 7.933, 18.065], [9.225, 4.261, 19.546], [2.561, 6.397, 19.517], [5.399, 2.736, 22.168], [0.736, 1.89, 14.911], [7.308, 4.707, 19.105], [0.046, 2.772, 20.092], [1.263, 4.486, 21.89], [1.59, 6.233, 23.708], [4.032, 6.236, 23.643], [7.608, 7.659, 18.868], [6.838, 9.736, 23.695], [4.947, 4.788, 17.982], [5.026, 7.875, 17.745], [9.234, 4.492, 21.684], [3.986, 4.49, 21.687], [9.278, 6.235, 23.648], [4.738, 2.79, 19.854], [1.265, 7.98, 21.888], [6.672, 9.527, 17.993], [5.398, 9.737, 22.171], [6.486, 6.191, 18.089], [8.096, 2.43, 19.346], [6.515, 7.987, 21.878], [7.73, 2.595, 16.724], [4.916, 5.121, 14.771], [2.869, 8.867, 16.486], [6.942, 3.863, 15.091], [6.263, 2.658, 13.464], [5.741, 6.531, 13.718], [4.801, 1.318, 14.868], [4.196, 8.039, 9.383], [10.146, 4.659, 17.854], [2.208, 6.139, 16.298], [10.106, 7.097, 14.858], [10.403, 0.916, 17.682], [8.276, 10.025, 19.054], [9.718, 5.25, 13.63], [8.743, 0.445, 14.901], [1.477, 7.751, 15.153], [2.485, 4.237, 18.086], [7.506, 5.642, 13.839], [7.062, 5.454, 16.44], [9.524, 1.903, 15.856], [8.987, 8.986, 14.938]]}, "structure_after_r2SCAN": {"cell_angstrom": [10.5, 10.5, 29.0], "elements": "O O O O O Si Si O O O O O O O Si O O Si O O O Si Si Si Si O O Si O O O Si O Si O O O O O O O Si O O O Si O Si O O Si Si O O Si O Si O O Si Si O O O Si O Si O O Si O Si O O O O Hf Hf O Hf Hf O O O O O O O O Hf O O Hf Hf O Hf O Hf Hf O O O Hf O Hf Hf O Hf O Hf O O O O Hf O Hf Hf O Hf O Hf O Hf O O O O O O O O O O O O O O O Hf Hf Hf O O O O O Zr O Zr Na Na O O O O O Zr O Zr O O O Zr Zr", "tags": "000100001100000111100001011101001111100100100110101111101101001110011110211212212211111222212122211111211222112122121222111211122212112221212112111111111111111111111", "positions_angstrom": [[8.595, 2.858, 5.292], [7.49, 2.323, 7.603], [4.572, 2.184, 7.887], [7.135, 3.986, 11.5], [8.938, 7.068, 8.544], [7.246, 3.088, 6.194], [4.482, 1.883, 6.298], [7.182, 4.684, 6.476], [1.188, 4.259, 14.093], [5.101, 0.027, 9.67], [0.291, 10.341, 7.957], [3.583, 8.041, 5.841], [9.866, 8.601, 6.251], [5.073, 6.066, 6.405], [10.054, 2.414, 5.895], [9.776, 4.099, 11.852], [4.463, 0.861, 12.169], [2.936, 1.262, 11.565], [2.193, 10.319, 11.589], [5.875, 2.416, 5.614], [7.478, 7.368, 6.442], [3.532, 6.531, 6.445], [8.811, 2.454, 8.525], [2.842, 8.859, 11.841], [6.568, 6.095, 6.979], [8.739, 3.779, 9.409], [3.206, 1.815, 10.079], [1.882, 2.814, 13.956], [2.935, 6.519, 7.965], [3.651, 4.94, 9.803], [10.207, 0.818, 5.557], [3.209, 9.513, 6.428], [2.127, 2.325, 12.429], [8.027, 9.075, 11.356], [2.196, 7.792, 10.826], [4.524, 3.701, 12.002], [9.034, 1.167, 9.447], [2.65, 5.409, 5.631], [6.499, 6.269, 8.6], [5.815, 2.274, 10.323], [4.184, 0.282, 6.053], [2.167, 3.931, 6.172], [1.125, 5.668, 9.878], [8.343, 9.506, 8.07], [10.048, 2.59, 7.505], [7.709, 6.817, 9.558], [2.586, 8.359, 13.347], [9.527, 10.202, 8.967], [8.346, 5.968, 10.738], [0.786, 3.398, 5.469], [4.014, 5.084, 11.37], [4.739, 8.509, 15.985], [9.374, 9.461, 10.488], [2.64, 5.545, 12.087], [1.476, 6.397, 11.302], [2.064, 4.099, 7.806], [4.663, 1.59, 9.366], [5.216, 7.797, 14.647], [1.741, 9.798, 5.833], [8.556, 4.373, 10.876], [8.673, 8.107, 7.275], [3.147, 9.31, 8.031], [0.329, 6.61, 12.372], [4.474, 8.889, 11.576], [5.324, 10.25, 11.255], [3.262, 2.797, 5.767], [2.335, 5.307, 8.877], [7.138, 8.108, 10.364], [6.882, 10.227, 11.673], [5.956, 2.952, 11.808], [8.263, 8.384, 12.834], [0.245, 10.005, 6.367], [4.365, 2.554, 23.243], [6.222, 0.825, 18.143], [5.571, 2.89, 16.064], [1.923, 2.553, 23.304], [9.825, 0.879, 19.138], [3.073, 4.303, 22.878], [9.573, 7.802, 21.289], [1.725, 9.849, 17.306], [0.484, 6.052, 21.779], [9.614, 9.558, 23.24], [5.44, 6.098, 19.668], [3.02, 9.332, 18.951], [5.478, 9.891, 16.273], [5.565, 9.356, 19.551], [3.071, 0.849, 17.558], [9.613, 2.557, 23.242], [7.172, 2.555, 23.297], [3.072, 0.802, 22.877], [6.853, 0.805, 21.479], [10.534, 6.012, 19.593], [8.319, 4.304, 22.871], [4.06, 4.488, 19.193], [1.923, 9.551, 23.302], [0.486, 2.554, 21.774], [9.575, 0.811, 21.286], [4.005, 4.258, 15.868], [4.386, 0.614, 18.974], [9.169, 3.321, 14.433], [5.172, 6.178, 11.717], [0.421, 9.614, 19.652], [3.072, 7.801, 22.88], [3.314, 2.865, 14.719], [1.427, 5.701, 17.703], [5.734, 6.055, 21.769], [6.848, 4.305, 21.48], [8.319, 7.804, 22.872], [0.684, 9.219, 15.507], [6.702, 2.777, 17.82], [4.325, 0.805, 21.292], [7.882, 8.51, 16.171], [7.172, 6.055, 23.295], [4.366, 9.557, 23.249], [9.788, 7.965, 19.109], [4.324, 7.809, 21.292], [4.151, 7.766, 19.249], [8.322, 0.805, 22.869], [1.601, 0.804, 21.488], [0.488, 9.552, 21.773], [0.76, 7.742, 17.706], [9.514, 4.074, 19.16], [2.848, 6.219, 19.167], [5.735, 2.554, 21.77], [1.049, 1.67, 14.711], [7.587, 4.53, 18.792], [0.371, 2.596, 19.706], [1.599, 4.305, 21.492], [1.925, 6.052, 23.31], [4.368, 6.055, 23.246], [7.908, 7.465, 18.613], [7.173, 9.555, 23.297], [5.208, 4.705, 17.604], [5.278, 7.651, 17.389], [9.57, 4.31, 21.287], [4.321, 4.308, 21.29], [9.614, 6.054, 23.251], [5.022, 2.623, 19.46], [1.601, 7.799, 21.491], [6.917, 9.359, 17.742], [5.734, 9.555, 21.774], [6.797, 6.036, 17.748], [8.412, 2.258, 18.989], [6.85, 7.806, 21.48], [7.994, 2.366, 16.388], [5.266, 5.071, 14.502], [3.122, 8.675, 16.168], [7.182, 3.669, 14.789], [6.386, 2.44, 13.295], [6.136, 6.489, 13.401], [4.971, 1.14, 14.634], [4.375, 8.059, 9.199], [10.417, 4.467, 17.467], [2.535, 5.992, 15.99], [10.265, 6.878, 14.856], [10.678, 0.749, 17.32], [8.611, 9.829, 18.666], [9.947, 5.116, 13.556], [8.963, 0.165, 14.597], [1.677, 7.567, 14.878], [2.754, 4.061, 17.743], [7.828, 5.489, 13.672], [7.444, 5.182, 16.205], [9.758, 1.657, 15.494], [9.149, 8.71, 14.716]]}, "run_times": ["melt and quench of 2 cells with the learned potential PET-MAD, 64 runs (165 atoms): 2,110 to 6,546 s each on 4 vCPUs (AMD EPYC, Intel Xeon).", "r²SCAN relaxation, 128 runs (165 atoms): 109 to 1,124 s each on 16 vCPUs (AMD EPYC, Intel Xeon).", "HSE06 single point, 4 runs (165 atoms): 453 to 757 s each on 16 vCPUs (AMD EPYC)."]}